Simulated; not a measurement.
{"formula": "ZnSbI", "space_group": "Cmcm", "property": "relaxed structure and formation energy", "method": {"name": "r²SCAN+rVV10", "program": "dft", "known_error": "On layered crystals in our tests, it missed measured formation enthalpies by 0.08 eV per atom and volumes by 1.9% on average. Its competing phases and elements may have used any of our builds. Put on one zero, their energies agreed within 0.13 meV per atom in nine of ten, but about one magnetic run in fifty ended in another state."}, "notes": ["A learned potential took the relaxation's first steps, and DFT finished it. No distortion of lower symmetry was looked for, except any that an order of spins or orbitals brings, so the crystal may be unstable against one.", "The values with spin–orbit coupling rest on a further run, with no atom moved. All the others leave it out.", "The hull is built from a list of measured and predicted phases of these elements, in the same method. Most of those were relaxed by a learned potential and then loosely by DFT, which in a few left the potential's cell as it was.", "The formation energy is relative to hcp Zn, rhombohedral Sb and solid I₂."], "caution": "Some of these results are doubtful; see the notes after them.", "values": {"formation_energy_eV_per_atom": -0.362, "energy_above_hull_meV_per_atom": 3, "cohesive_energy_eV_per_atom": 2.34, "band_gap_eV": 0.78, "gap_is_direct": true, "least_direct_gap_eV": 0.78, "density_g_per_cm3": 5.17, "volume_Å3_per_atom": 33.65, "magnetic_order": "none", "formation_energy_with_spin_orbit_eV_per_atom": -0.353, "band_gap_with_spin_orbit_eV": 0.7, "least_direct_gap_with_spin_orbit_eV": 0.7, "dimensions_of_bonding": 2, "is_polar": false, "nearest_neighbours_Å": {"Zn–Sb": 2.62, "Zn–I": 2.66}, "neighbours": {"Zn": "2 Sb at 2.62 Å and 2 I at 2.66 Å [ZnSb₂I₂ tetrahedron, angles 103 to 123°]", "Sb": "2 Zn at 2.62 Å and 2 Sb at 2.81 Å", "I": "2 Zn at 2.66 Å (103° apart)"}, "lowest_mixture_of_other_formulas": [{"formula": "ZnI2", "space_group": "I4_1/acd", "share_of_atoms": 0.5, "formation_energy_eV_per_atom": -0.673, "structure_is_from": "the Materials Project"}, {"formula": "ZnSb2", "space_group": "P2_1/c", "share_of_atoms": 0.5, "formation_energy_eV_per_atom": -0.056, "structure_is_by_analogy": true}], "energy_above_that_mixture_meV_per_atom": 3}, "structure": {"cell": {"a": 4.592, "b": 21.115, "c": 4.165}, "sites": [["Zn", "4c", 0, 0.1044, 0.25], ["Sb", "4c", 0, 0.5448, 0.25], ["I", "4c", 0, 0.8174, 0.25]], "relaxed_in": "r²SCAN+rVV10", "before_relaxation": {"source": "a guess, made by putting other elements into another crystal's structure, and relaxing or resizing it with learned potentials", "space_group": "P2_1/m", "cell": {"a": 4.562, "b": 4.191, "c": 11.335, "beta": 101.53}, "sites": [["Zn", "2e", 0.0983, 0.25, 0.2042], ["Sb", "2e", 0.5401, 0.25, 0.0854], ["I", "2e", 0.8289, 0.25, 0.647]]}}, "notes_on_the_results": {"notes": ["The crystal's relaxation began in space group P2_1/m with 6 atoms in the primitive cell, and ended within 0.03 Å of the higher symmetry of space group Cmcm.", "The strongest bonds, judged by their lengths, form layers, and the shortest contact between those is I–I at 4.21 Å.", "No other structure of this formula was found to lie lower.", "No moments survive from a start with parallel spins.", "The band gap is direct, at the zone-boundary point k = (0, 1, 0). Here k is in the reciprocal axes of the conventional cell.", "At its size, the gap in r²SCAN+rVV10 is typically 20 to 40% too narrow, by our tests, and can be under half the real one."]}, "run_times": {"relaxation_and_ground_state": ["The learned potential PET-MAD, first guess at the structure, which DFT may not use (6 atoms): 12 s on 4 vCPUs (AMD EPYC).", "r²SCAN+rVV10 single point, 2 runs (6 atoms): 9 s (32 k-points) and 10 s (50 k-points, spin-polarised) on 4 vCPUs (Intel Xeon).", "r²SCAN+rVV10 relaxation (6 atoms, 50 k-points, 9 steps): 29 s on 4 vCPUs (Intel Xeon).", "r²SCAN+rVV10 relaxation (6 atoms, 196 k-points, 6 steps): 18 s on 16 vCPUs (Intel Xeon).", "r²SCAN+rVV10 single point with band energies, 2 runs (6 atoms, 50 k-points): 8 s (bands at 38 k-points) and 20 s (bands at 115 k-points) on 4 vCPUs (Intel Xeon).", "r²SCAN+rVV10+SOC single point with band energies (6 atoms, 32 k-points, bands at 11 k-points): 12 s on 16 vCPUs (Intel Xeon).", "Together these used 14 vCPU-minutes."]}}